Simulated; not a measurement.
{"formula": "SrMg2NiF8", "space_group": "Cmmm", "property": "band gap", "method": {"name": "HSE06, without phonons or spin–orbit coupling", "program": "dft", "known_error": "In our tests on 44 magnetic insulators of 3d metals, HSE06 missed the measured gap, mostly an edge of absorption, by 0.7 eV on average, and was usually too wide."}, "notes": ["Whether the gap is direct is judged in the zone of the magnetic cell, which is twice as large as the crystal's primitive cell and folds its bands.", "Excitations within a partly filled d shell can absorb light far below this gap.", "The remaining notes are on the crystal's structure and ground state.", "r²SCAN+U can choose the wrong magnetic order, or give one to a crystal that really has none."], "caution": "The crystal's structure or ground state is in some doubt; see the notes after the results.", "values": {"band_gap_eV": 6.5, "gap_type": "direct", "least_direct_gap_eV": 6.5, "sizes_of_the_largest_moments_within_atomic_spheres_μB": {"Ni": 1.77}}, "structure": {"cell": {"a": 6.789, "b": 7, "c": 6.477}, "sites": [["Sr", "2a", 0, 0, 0], ["Mg", "4l", 0, 0.5, 0.2648], ["Ni", "2d", 0, 0, 0.5], ["F", "4i", 0, 0.3327, 0], ["F", "4j", 0, 0.3014, 0.5], ["F", "8o", 0.2129, 0, 0.2864]], "relaxed_in": "r²SCAN+U (U = 2.4 eV on Ni)", "starting_structure": "a calculated one from the Alexandria database"}, "ground_state": {"method": "r²SCAN+U", "program": "dft", "energy_above_hull_meV_per_atom": 94, "band_gap_eV": 5.36, "magnetic_order": "antiferromagnetic", "kind_of_order_is_decided_in_this_method": false}, "notes_on_the_results": {"notes": ["The remaining notes are on the crystal's structure and ground state.", "The magnetic order is undecided, since the lowest states are too close to rank with confidence.", "The gap depends on the order: in r²SCAN+U and on the same k-points, another state, with a net moment of 2.0 μB per formula unit, has a gap that is 0.14 eV narrower."]}, "run_times": {"this_property": ["HSE06 single point (24 atoms, 16 k-points, spin-polarised): 33 s on 16 vCPUs (AMD EPYC)."]}}